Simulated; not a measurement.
{"formula": "Hf2NiZn3", "space_group": "Pmm2", "property": "optical response and colour of a metal", "method": {"name": "r²SCAN", "program": "dft", "known_error": "In our tests on 21 metals, its reflectance near 633 nm missed the measured one by 4 percentage points in the median, but by 19 to 28 in copper, TiN and AuAl₂, and in an earlier test by 38 in VN."}, "notes": ["The spectrum is that of independent particles, without local fields or spin–orbit coupling. The free electrons' damping isn't calculated, but taken as 0.1 eV. The transitions between bands are smeared by 0.1 eV, and their lifetimes, which would smooth peaks and dips, are left out.", "A reflectance is a flat surface's at normal incidence, and the colour is that of its mirror reflection in daylight. They and ε are means over polarisations. The film is free-standing and has that mean ε, and the sunlight is AM1.5G. The sphere is far smaller than the wavelength, and a value for a range is a mean over photon energy.", "The lowest plasmon is taken as the first energy at which ε₁ rises through zero with an ε₂ under 2, or under 5 if that zero is sharp. The strongest peak of energy loss can lie far higher. Over 8 eV ε₁ often grazes zero, so the plasmon can be many eV wide, and another zero could have counted. Its energy hasn't been tested against measurement."], "values": {"unscreened_plasma_energy_of_free_electrons_eV": 4.24, "least_unscreened_plasma_energy_over_polarisations_eV": 2.97, "polarisation_of_plasmon_and_onset": "along a", "lowest_plasmon_eV": 14.94, "interband_onset_eV": null, "reflectance_percent": {"450 nm": 47, "550 nm": 48, "633 nm": 52, "650 nm": 52}, "permittivity_at_633_nm": {"ε1": -1.2, "ε2": 16}, "interband_ε2": {"0.5 eV": 79, "0.75 eV": 36, "1 eV": 33, "1.25 eV": 25, "1.5 eV": 17, "2 eV": 15, "3 eV": 12, "5 eV": 11}, "plasmonic_quality_−ε1/ε2_at_633_nm": 0.07, "colour_CIELAB": {"L*": 75, "a*": 2, "b*": 2, "C*": 3}, "sunlight_absorbed_by_an_opaque_piece_percent": 42, "daylight_through_a_10_nm_film_percent": 30, "width_of_hyperbolic_range_eV": 0.0, "absorption_of_a_small_sphere_in_water_um2_per_um3": {"400 to 700 nm": 17, "700 to 1350 nm": 6.2}, "mean_interband_ε2_from_800_to_2500_nm": 34}, "structure": {"cell": {"a": 3.099, "b": 4.213, "c": 7.314}, "sites": [["Hf", "1a", 0, 0, 0], ["Hf", "1b", 0, 0.5, 0.4514], ["Ni", "1c", 0.5, 0, 0.3097], ["Zn", "1c", 0.5, 0, 0.6418], ["Zn", "1d", 0.5, 0.5, 0.1374], ["Zn", "1d", 0.5, 0.5, 0.8036]], "relaxed_in": "r²SCAN", "starting_structure": "a calculated one from the Alexandria database"}, "ground_state": {"method": "r²SCAN", "program": "dft", "energy_above_hull_meV_per_atom": 63, "magnetic_order": "none"}, "notes_on_the_results": {"notes": ["The free electrons' plasma energy is 4.24 eV (5.5 along a, 3.9 along b and 3.0 along c). The plasmon is given for light polarised along a, where the crystal conducts best. That polarisation's ε₁ first rises through zero at 3.67 eV, but with an ε₂ of 7.9 that is too damped to count as a plasmon. The lowest zero that is sharp, or has little loss, is the plasmon at 14.94 eV.", "For light polarised along a, the ε₂ of the transitions between bands is already over 1 at 0.3 eV, the lowest energy that is looked at, so no onset is given. A clear window, in which it stays under 1 just above the plasmon, is looked for only where the plasmon lies under 5 eV.", "At 633 nm, by axis, ε is −5.5 + 15i along a, 2.4 + 14i along b and −0.46 + 19i along c. Depending on the polarisation, it reflects 57% along a, 44% along b and 53% along c, a contrast of 13 points.", "The absorption of a small sphere of it in water has no strong, clear peak between 0.5 and 5 eV, but rises to 47 μm² per μm³ by 5 eV. The sphere's plasmon needs ε₁ near −3.5 and a small ε₂.", "From 1.39 eV to 3.95 eV, ε₁ is negative for one polarisation and positive for another, and that is the widest of several such stretches. But to count as hyperbolic it has to be larger in size than ε₂ in both, and no such range is 0.05 eV wide. Within that stretch it comes nearest at 2.72 eV, where ε is −3.0 + 14i along a, 2.9 + 13i along b and 1.7 + 13i along c."]}, "run_times": {"this_property": ["r²SCAN single point with independent-particle optics (6 atoms, 600 k-points, 300-point k-mesh for the optics, 101 bands, k·p interpolation between the k-points): 59 s on 4 vCPUs (AMD EPYC)."]}}